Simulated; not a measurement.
{"formula": "Cr2Rh9Pd", "space_group": "P4/mmm", "property": "magnetic ground state among collinear orders", "method": {"name": "r²SCAN", "program": "dft", "known_error": "On metals of V to Ni other than oxides and halides in our tests, it told rightly whether a magnet has a net moment or is an antiferromagnet in 82 of 96, made strong magnets' net moments 14% too large on average, and gave moments to 13 of 22 that have no magnetic order. Its competing phases and elements may have used any of our builds. Put on one zero, their energies agreed within 0.13 meV per atom in nine of ten, but about one magnetic run in fifty ended in another state."}, "notes": ["The moments are spins alone, and a site's is that within a sphere whose radius is about 0.4 of its atom's shortest bond.", "A label such as Rh1 counts that element's sites, in the structure's order.", "The polarisation is averaged over about 0.1 eV.", "Moments that are too large can reverse the polarisation's sign, as they do in iron.", "r²SCAN puts the magnetic metals Cr, Fe and Co too low in energy beside many of their compounds, so one that has been made can seem unstable, most of all where that element is among its competing phases.", "In our tests r²SCAN made most magnetic metals' net moments too large, a few by over half. A weak moment can be several times too large, and even a large one may not be real."], "caution": "Some of these results are doubtful; see the notes after them.", "structure": {"cell": {"a": 3.795, "c": 11.421}, "sites": [["Cr", "2g", 0, 0, 0.3332], ["Rh", "1c", 0.5, 0.5, 0], ["Rh", "2e", 0, 0.5, 0.5], ["Rh", "2h", 0.5, 0.5, 0.3355], ["Rh", "4i", 0, 0.5, 0.1719], ["Pd", "1a", 0, 0, 0]], "relaxed_in": "r²SCAN", "starting_structure": "a calculated one from the Alexandria database"}, "values": {"magnetic_order": "ferromagnetic", "kind_of_order_is_decided_in_this_method": true, "net_moment_μB_per_formula_unit": 2.23, "magnetisation_T": 0.16, "site_moments_μB": {"Cr": 2.64, "Rh1": -0.42, "Rh2": -0.28, "Rh3": -0.32, "Rh4": -0.4, "Pd": -0.24}, "spin_polarisation_at_fermi_level_percent": 29, "list_of_orders": [{"order": "parallel spins", "energy_meV_per_magnetic_atom": 0}, {"order": "spins opposed in none of the Cr–Cr pairs at 3.79 Å, none at 3.81 Å and all at 7.61 Å", "energy_meV_per_magnetic_atom": 17.0}, {"order": "spins opposed in all of the Cr–Cr pairs at 3.79 Å, all at 3.81 Å and all at 7.61 Å", "energy_meV_per_magnetic_atom": 28}, {"order": "spins opposed in all of the Cr–Cr pairs at 3.79 Å, all at 3.81 Å and none at 7.61 Å", "energy_meV_per_magnetic_atom": 38}]}, "ground_state": {"method": "r²SCAN", "program": "dft", "energy_above_hull_meV_per_atom": 17}, "notes_on_the_results": {"notes": ["By their coarse meshes of k-points, the list's energies can be several meV off.", "The opposed moments on Rh are too small to count in the order's name, and over 0.5 μB they would make it ferrimagnetic.", "This is the lowest state found from 15 collinear starts. The list's distances and energies, per Cr, are from rougher runs with fewer k-points, on the structure relaxed from parallel spins. With the full k-points, and relaxed only where that promised a gain, the best other state lies 15.4 meV per Cr higher. The list leaves out further states, from +50 up."]}}